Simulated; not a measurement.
{"fragment": "RhCl", "formula": "RhCl", "covered_by": "Si*, 16 in the cell, or 15.9 a nm²", "face": "Rh(111)", "about": "Part of a network of reactions for the thermal atomic layer deposition of Rh on itself. The slab was cut from the crystal at rev-vdW-DF2's lattice (a = 3.811 Å), and is 6.6 Å thick, with its lowest 50% of atoms held. In rev-vdW-DF2's tests of this slab with Cl, CO and an adatom, a finer k-mesh than the energies' moved an energy of adsorption by up to 0.01 eV (0.6%), a wider cell (where the site was the same) by 0.04 eV (2.1%), and more held layers by 0.06 eV (3.0%), where the percentages are of those energies' mean size. The clean slab has no moment in rev-vdW-DF2, but r²SCAN+rVV10 has a magnetic state that is 3 meV an atom lower, which isn't used.", "method": "Plane-wave PAW DFT in our DFT code. rev-vdW-DF2 made the structures and vibrations, from starts that learned potentials proposed, and r²SCAN+rVV10, optB88-vdW and RPBE are single points on those structures. optB88-vdW is close kin to rev-vdW-DF2, so their agreement shows little. RPBE has no dispersion, so it binds large fragments too weakly, to the slab and to each other. A star marks what is adsorbed. Energies are electronic, with no zero-point energy unless they say so. PET-MAD ran with D3 dispersion. The slab is Rh64, with its lowest 32 atoms held, in a cell of 1.01 nm² by 25 Å, with a dipole correction. Its k-mesh is 2×2 shifted for structures and 3×3 shifted for energies, which are extrapolated from a Gaussian smearing of 0.2 eV. Each energy had a search for lower electronic states. rev-vdW-DF2's also tested for a magnet, and the other methods have spin only where it found one. In a bond or a structure the slab's atoms are marked (s) and the layer's (l), and z is from the slab's highest atom under the layer alone. Atoms count as bonded within 1.22 times the sum of their covalent radii plus 0.1 Å, and hollows of different stacking aren't told apart. Wavenumbers are with the slab held still, so by the reduced mass the stretch of a bond to one of its atoms is too low, by up to about half where that atom is much the lighter. The layer is held still too, so the stretch of a heavy atom's bond to one of its light atoms can be several times too low. The layer serves as the surface. Its atoms stay near their places in the lowest arrangement found in which all touch the slab, and none of the slab's moves by over about 1.8 Å. Each energy is taken against that layer alone. Whatever the equation names is added to the whole layer. Whether such a layer would form, or last at a process's temperature, isn't tested here.", "the_layer_alone_in_rev-vdW-DF2": {"copies_by_their_bonds": {"Si to 3 Rh": 16}, "contacts_of_bonding_length_between_copies": {"Si–Si": 48}}, "known_errors": ["Against 9 binding energies of H, O and small molecules on Ru, Rh and Ir, derived from measurements, the mean absolute error was 0.33 eV (29% of the mean size) in rev-vdW-DF2, 0.49 (43%) in r²SCAN+rVV10, 0.33 (29%) in optB88-vdW and 0.29 (25%) in RPBE. In rev-vdW-DF2, all of them were too strong. RPBE's error is mostly that of NH₃ and two alkanes, which it binds too weakly or not at all. In rev-vdW-DF2, 7 differences between them of over 0.2 eV (0.61 on average) were 25% off, and 100% had the right sign. So rev-vdW-DF2 missed our pass mark (0.2 eV and 25%, with differences under 50% off and 85% right in sign). Trends between faces are barely tested. No measured case had a halogen, a precursor or a large ligand, or was on Mo or a compound.", "In all 26 whole reactions that were checked against tabulated enthalpies (of metal halides, carbonyls and RuO₄), all four methods put the way from the gaseous precursor to the film too far uphill, by a mean 1.6 to 1.9 eV a molecule (47% to 57% of the mean size). Their spread doesn't show this error, and how it's shared among the steps is unknown.", "That check is of clean faces. Among spectators only two values were checked, water's binding among O on Ru and CO's barrier to burning among O on Rh (with 0.44 of a layer, against the measured 0.5), and the mean absolute error was 0.18 eV (20% of the mean size) in rev-vdW-DF2, 0.33 (37%) in r²SCAN+rVV10, 0.18 (21%) in optB88-vdW and 0.27 (30%) in RPBE. These are too few for a pass.", "A lower arrangement may exist. A fragment that is no step's reactant has seldom had such a start.", "Of 161 random states and tops on covered faces, a search twice as long from another seed found one lower by over 0.1 eV for 29 (18%), by 1.12 eV at most, and only a higher one for 25. It found one for 1 of the 2 that had none.", "In 14 random cases with no spin in the narrower cells, VASP's r²SCAN+rVV10 gave the saddles' heights over their two ends within 0.008 eV of this program's on average (1.0% of their mean size), and 0.04 eV at worst."], "search": "The learned potential PET-MAD relaxed 40 starts, and then 16 changes to the lowest. Another learned potential relaxed the lowest again, with more starts. DFT relaxed 3 of the proposed structures.", "reaction": "Rh(solid) + HCl(g) → RhCl* + 0.5 H2(g)", "its_energy_eV": {"covered": {"rev-vdW-DF2": -1.34, "r²SCAN+rVV10": -1.68, "optB88-vdW": -1.41, "RPBE": -1.32, "range": "0.36 eV, 25% of their mean size (0.34 eV without RPBE)", "signs": "agree"}, "clean": {"rev-vdW-DF2": 0.24, "r²SCAN+rVV10": 0.11, "optB88-vdW": 0.12, "RPBE": 0.54}}, "rise_from_the_clean_face_eV": {"rev-vdW-DF2": -1.57, "r²SCAN+rVV10": -1.79, "optB88-vdW": -1.53, "RPBE": -1.86, "range": "0.33 eV, 20% of their mean size (0.26 eV without RPBE)", "signs": "agree"}, "in_rev-vdW-DF2": {"bonded": "Rh to 1 Rh and 3 Si", "bonded_on_the_clean_face": "Rh to 3 Rh; Cl to 1 Rh", "bonds_to_the_slab_Å": {"Rh1–Si(l)": [2.26, 2.26, 2.26], "Rh1–Rh(s)": [3.07]}, "own_bonds_Å": {"Rh1–Cl2": 2.25}, "bader_charge_e": -1.24, "bader_charges_e": {"Rh1": -0.8, "Cl2": -0.44}, "work_function_eV": {"the_layer_alone": 5.14, "with_it": 5.8}, "wavenumbers_cm-1": "30 32 162 170 173 367", "structure_Å": "Rh1 0.00 0.00 3.21; Cl2 0.02 -0.02 5.46; Rh(s) -0.01 0.01 0.14; Si(l) -1.58 0.91 1.87; Si(l) 1.57 0.93 1.87; Si(l) -0.02 -1.82 1.87"}, "run_times": ["a search for a fragment's layers with the learned potential PET-MAD (84 atoms): 1,274 s on 16 vCPUs (AMD EPYC).", "anneals by molecular dynamics, and relaxations with a learned potential, and not DFT (80 atoms): 94 s on one shared H100.", "relaxations with a learned potential, and not DFT, 2 runs (80 to 82 atoms): 3 to 7 s each on one shared H100.", "rev-vdW-DF2 relaxation of a slab in our DFT code, 8 runs (80 to 82 atoms): 31 to 382 s each on 16 vCPUs (AMD EPYC, Intel Xeon).", "rev-vdW-DF2 single point on a slab in our DFT code, with a search for lower electronic states, 4 runs (80 to 82 atoms): 25 to 755 s each on 16 vCPUs (AMD EPYC, Intel Xeon).", "a search for a fragment's poses with the learned potential PET-MAD (82 atoms): 103 s on 16 vCPUs (AMD EPYC).", "r²SCAN+rVV10 single point on a slab in our DFT code, with a search for lower electronic states, 2 runs (80 to 82 atoms): 162 to 190 s each on 16 vCPUs (AMD EPYC).", "optB88-vdW single point on a slab in our DFT code, with a search for lower electronic states, 2 runs (80 to 82 atoms): 74 to 114 s each on 16 vCPUs (Intel Xeon).", "RPBE single point on a slab in our DFT code, with a search for lower electronic states, 2 runs (80 to 82 atoms): 42 to 55 s each on 16 vCPUs (AMD EPYC, Intel Xeon).", "rev-vdW-DF2 force constants of an adsorbate by finite differences in our DFT code (82 atoms): 286 s on 16 vCPUs (AMD EPYC)."]}